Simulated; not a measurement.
{"material": "amorphous LaTaO₄ on Si", "family": "amorphous insulators on silicon, germanium and other cubic channels", "design": {"channel": "Si", "host": "La", "guest": "Ta", "share": 0.5, "nitrogen": 0}, "what": "one periodic stack of amorphous LaTaO₄ and Si(001), with two interfaces", "formula": "La17Ta17O84Si88", "method": "A stack is periodic, with two abrupt interfaces on Si(001), and has no native oxide, interlayer, hydrogen or fixed charge. The insulator has just enough extra anions to take the electrons of the faces' cut bonds. The insulator was melted and quenched between the faces by the learned potential PET-MAD, with every mass set to 25 u, under restraints that keep the channel whole, its back bonds free of anions, the anions apart and the film unpolarised. Then r²SCAN relaxed it for up to about eight steps at one k-point, with the channel's inner planes held, and lined up the two sides by the potentials at their atoms. The insulator's edges are medians over 6 cells of the glass alone, which PET-MAD quenched and r²SCAN relaxed. They are from PBE0 with 1/ε∞ of exact exchange, in one snapshot of PET-MAD's zero-point and 300 K vibrations. The channel's edges are HSE06's at r²SCAN's lattice, with the valence edge raised as spin–orbit coupling raises r²SCAN's. The code is our DFT code, but for the channel's lattice and spin–orbit shift and the glass's ε∞, which are VASP's.", "check_against_measurements": {"summary": "This method failed its check, against internal photoemission from one group on 12 channels and photoemission from seven groups on silicon. Between channels, a change in the insulator's conduction edge over the channel's valence edge was 0.68 eV off (root mean square), where 0.5 was allowed and predicting no change gives 0.70. A change of insulator was 0.69 eV off for electrons, against 0.64, and 0.87 for holes, against 0.92. Without silica, both were about twice as far off as predicting no change. Against internal photoemission, the conduction edges of insulators other than silica lay 0.5 eV too low on silicon, on average, and 0.5 eV too high on germanium. Barriers for holes were 0.7 eV too high on average, and Al₂O₃'s and HfO₂'s on silicon 0.9 to 2.3 eV too high. Nine of the alloy channels weren't compared, SiGe among them. The channel's gap, which the barrier for electrons subtracts, is unchecked, as are the density, the permittivity and the bonds.", "properties": {}}, "caveats": ["The potential feels no long-range field, and it sets where the ions near the interface end up, and so the interface's dipole. Melting eight pairs again in r²SCAN moved their mean barriers by up to 0.7 eV, and the standard errors leave that out.", "A stack has a gap if r²SCAN gives it over 0.3 eV at its one k-point. The others are averaged in, and the mean is unsound if they are the majority.", "By our own rule, a cell is partly crystallised if its cations' strongest Bragg peak is over half a perfect crystal's. Glassy ones have 0.15 to 0.4 of it, and some lie between.", "The hybrid's gaps of these glasses can miss those of real films by about 2 eV either way. Silica's is 9.9 eV against a measured 8.9 (Afanas'ev and Stesmans, 2000)."], "against_photoemission": "This very pair wasn't compared. In the check's AlLaO₃ on Si, the insulator's conduction edge over the channel's valence edge is within 0.1 eV of one group's measured value, and the barrier for holes is 0.36 eV above what follows from that group's gap of the insulator. In the check's LaLuO₃ on Si, the insulator's conduction edge over the channel's valence edge is 0.12 eV below one group's measured value, and the barrier for holes is 0.21 eV above what follows from that group's gap of the insulator. In the check's LaScO₃ on Si, the insulator's conduction edge over the channel's valence edge is 0.18 eV below one group's measured value, and the barrier for holes is within 0.1 eV of what follows from that group's gap of the insulator. In the check's Ta₂O₅ on Si, the barrier for holes is 0.53 eV above one group's measured value. This design may miss by another amount.", "this_stack": {"electron_barrier_ev": 1.587, "hole_barrier_ev": 3.095, "r2scan_gap_at_one_k_point_ev": 1.219}, "mean_of_all_stacks": {"electron_barrier_ev": 1.59, "hole_barrier_ev": 3.091, "percent_with_a_gap": 90.0}, "partly_crystallised": false, "strongest_bragg_peak_of_the_cations": 0.262, "mean_atom_of_the_channel_faces": {"bonds_to_insulator_anions": 2.0, "bonds_to_insulator_cations": 0.0, "bonds_along_the_face": 0.0, "share_with_under_four_bonds": 0.0}, "largest_force_left_ev_angstrom": 0.101, "quench_ps": 13.8, "structure_from_learned_potential": {"lattice_angstrom": [[10.88, 0.0, 0.0], [0.0, 10.88, 0.0], [0.0, 0.0, 32.158]], "sites_fractional": [["Si", 0.9858, 0.9909, 0.4206], ["Si", 0.2621, 0.2929, 0.4244], ["Si", 0.9743, 0.4784, 0.4236], ["Si", 0.2821, 0.7463, 0.4242], ["Si", 0.4666, 0.9735, 0.4261], ["Si", 0.7809, 0.2541, 0.4246], ["Si", 0.4908, 0.4892, 0.4205], ["Si", 0.7672, 0.7943, 0.4267], ["Si", 0.1211, 0.3844, 0.3789], ["Si", 0.3641, 0.1264, 0.3866], ["Si", 0.1282, 0.8638, 0.3855], ["Si", 0.3864, 0.6249, 0.3762], ["Si", 0.627, 0.3618, 0.3842], ["Si", 0.8808, 0.126, 0.3767], ["Si", 0.6205, 0.884, 0.3814], ["Si", 0.8666, 0.6319, 0.3867], ["Si", 0.0044, 0.2529, 0.3368], ["Si", 0.2448, 0.9991, 0.3413], ["Si", 0.9984, 0.7466, 0.3411], ["Si", 0.2512, 0.5039, 0.3371], ["Si", 0.4967, 0.2443, 0.3409], ["Si", 0.7486, 0.0021, 0.3377], ["Si", 0.5072, 0.7549, 0.337], ["Si", 0.7462, 0.4999, 0.3416], ["Si", 0.125, 0.125, 0.296], ["Si", 0.375, 0.375, 0.296], ["Si", 0.125, 0.625, 0.296], ["Si", 0.375, 0.875, 0.296], ["Si", 0.625, 0.125, 0.296], ["Si", 0.875, 0.375, 0.296], ["Si", 0.625, 0.625, 0.296], ["Si", 0.875, 0.875, 0.296], ["Si", 0.0, 0.0, 0.2537], ["Si", 0.25, 0.25, 0.2537], ["Si", 0.0, 0.5, 0.2537], ["Si", 0.25, 0.75, 0.2537], ["Si", 0.5, 0.0, 0.2537], ["Si", 0.75, 0.25, 0.2537], ["Si", 0.5, 0.5, 0.2537], ["Si", 0.75, 0.75, 0.2537], ["Si", 0.125, 0.375, 0.2114], ["Si", 0.375, 0.125, 0.2114], ["Si", 0.125, 0.875, 0.2114], ["Si", 0.375, 0.625, 0.2114], ["Si", 0.625, 0.375, 0.2114], ["Si", 0.875, 0.125, 0.2114], ["Si", 0.625, 0.875, 0.2114], ["Si", 0.875, 0.625, 0.2114], ["Si", 0.0, 0.25, 0.1692], ["Si", 0.25, 0.0, 0.1692], ["Si", 0.0, 0.75, 0.1692], ["Si", 0.25, 0.5, 0.1692], ["Si", 0.5, 0.25, 0.1692], ["Si", 0.75, 0.0, 0.1692], ["Si", 0.5, 0.75, 0.1692], ["Si", 0.75, 0.5, 0.1692], ["Si", 0.125, 0.125, 0.1269], ["Si", 0.375, 0.375, 0.1269], ["Si", 0.125, 0.625, 0.1269], ["Si", 0.375, 0.875, 0.1269], ["Si", 0.625, 0.125, 0.1269], ["Si", 0.875, 0.375, 0.1269], ["Si", 0.625, 0.625, 0.1269], ["Si", 0.875, 0.875, 0.1269], ["Si", 0.9983, 0.9987, 0.0832], ["Si", 0.2532, 0.2509, 0.085], ["Si", 0.9974, 0.4979, 0.0847], ["Si", 0.2521, 0.748, 0.0846], ["Si", 0.5058, 0.9965, 0.0839], ["Si", 0.7526, 0.2531, 0.0818], ["Si", 0.5042, 0.4905, 0.084], ["Si", 0.7474, 0.7571, 0.0849], ["Si", 0.126, 0.3734, 0.043], ["Si", 0.3868, 0.1307, 0.0441], ["Si", 0.1269, 0.8719, 0.0418], ["Si", 0.3738, 0.6124, 0.0445], ["Si", 0.6306, 0.3779, 0.0362], ["Si", 0.8775, 0.126, 0.039], ["Si", 0.6349, 0.8821, 0.038], ["Si", 0.868, 0.6268, 0.0451], ["Si", 0.0317, 0.2265, 0.9999], ["Si", 0.2441, 0.0194, 0.006], ["Si", 0.0124, 0.7253, 0.0036], ["Si", 0.2258, 0.515, 0.9995], ["Si", 0.5205, 0.233, 0.995], ["Si", 0.7404, 0.0332, 0.9907], ["Si", 0.5125, 0.7285, 0.0072], ["Si", 0.7289, 0.5399, 0.9962], ["O", 0.409, 0.7046, 0.8964], ["Ta", 0.4571, 0.3804, 0.6802], ["Ta", 0.2198, 0.2347, 0.7567], ["O", 0.3542, 0.7855, 0.8119], ["Ta", 0.2359, 0.4856, 0.4879], ["O", 0.3894, 0.3876, 0.6276], ["O", 0.8592, 0.629, 0.658], ["O", 0.8127, 0.3088, 0.9013], ["O", 0.7097, 0.1376, 0.7241], ["O", 0.5494, 0.0465, 0.807], ["O", 0.1983, 0.3107, 0.4716], ["Ta", 0.4377, 0.9782, 0.5845], ["O", 0.8262, 0.4019, 0.6695], ["O", 0.1135, 0.6656, 0.8935], ["Ta", 0.479, 0.2075, 0.8218], ["La", 0.2081, 0.8743, 0.7631], ["La", 0.8755, 0.1254, 0.7783], ["O", 0.1914, 0.7835, 0.6894], ["O", 0.3268, 0.5234, 0.6973], ["Ta", 0.2482, 0.7235, 0.8574], ["O", 0.3782, 0.2581, 0.7124], ["O", 0.0665, 0.2327, 0.7831], ["O", 0.4498, 0.2846, 0.9543], ["O", 0.1449, 0.1273, 0.9899], ["O", 0.8713, 0.618, 0.7657], ["La", 0.1235, 0.8419, 0.6199], ["O", 0.4081, 0.7817, 0.976], ["O", 0.9939, 0.28, 0.9541], ["O", 0.8823, 0.1044, 0.8563], ["O", 0.298, 0.8803, 0.5825], ["O", 0.5651, 0.9076, 0.553], ["O", 0.1116, 0.7945, 0.8256], ["O", 0.3746, 0.8574, 0.4397], ["La", 0.0055, 0.4598, 0.7828], ["O", 0.5946, 0.2684, 0.6662], ["O", 0.8144, 0.5616, 0.5144], ["O", 0.5493, 0.5533, 0.4604], ["O", 0.6045, 0.4952, 0.8688], ["O", 0.0341, 0.5114, 0.4699], ["O", 0.8077, 0.0096, 0.9465], ["La", 0.3948, 0.5371, 0.7782], ["O", 0.1806, 0.6458, 0.7566], ["O", 0.7658, 0.1746, 0.4663], ["La", 0.7022, 0.6545, 0.7218], ["La", 0.5111, 0.0613, 0.7063], ["O", 0.4785, 0.9965, 0.6401], ["O", 0.1581, 0.1508, 0.7082], ["O", 0.6268, 0.2385, 0.8532], ["Ta", 0.9506, 0.4742, 0.5284], ["O", 0.2486, 0.4649, 0.9524], ["O", 0.2545, 0.6476, 0.463], ["O", 0.0708, 0.3259, 0.6385], ["Ta", 0.0358, 0.1764, 0.6652], ["O", 0.873, 0.9014, 0.4385], ["O", 0.428, 0.9142, 0.7468], ["O", 0.2954, 0.5536, 0.8448], ["La", 0.6164, 0.6499, 0.518], ["O", 0.4952, 0.3349, 0.7861], ["O", 0.4034, 0.1362, 0.5662], ["O", 0.8952, 0.0423, 0.5352], ["O", 0.3625, 0.4095, 0.4355], ["La", 0.6992, 0.9991, 0.5024], ["O", 0.8486, 0.5351, 0.8639], ["La", 0.6735, 0.0181, 0.8838], ["Ta", 0.9978, 0.1499, 0.5116], ["O", 0.6045, 0.8281, 0.8457], ["O", 0.8402, 0.8287, 0.8739], ["O", 0.8206, 0.3486, 0.8051], ["O", 0.1058, 0.6055, 0.6404], ["O", 0.3642, 0.4589, 0.5223], ["O", 0.5895, 0.8594, 0.9281], ["O", 0.7032, 0.7861, 0.4729], ["Ta", 0.7828, 0.7514, 0.6249], ["O", 0.9142, 0.841, 0.605], ["O", 0.5464, 0.684, 0.7715], ["O", 0.0953, 0.0456, 0.6364], ["O", 0.3103, 0.9847, 0.9618], ["O", 0.4493, 0.0275, 0.8956], ["O", 0.9219, 0.3097, 0.5199], ["Ta", 0.1805, 0.6106, 0.6991], ["O", 0.2245, 0.4018, 0.7658], ["O", 0.0504, 0.3365, 0.8709], ["O", 0.32, 0.138, 0.7906], ["O", 0.8764, 0.3688, 0.4341], ["La", 0.6936, 0.6876, 0.8994], ["O", 0.9513, 0.7587, 0.9595], ["Ta", 0.7441, 0.3923, 0.856], ["O", 0.6229, 0.1275, 0.9804], ["La", 0.4077, 0.4722, 0.9023], ["O", 0.3752, 0.2791, 0.8636], ["O", 0.6992, 0.866, 0.7655], ["O", 0.1277, 0.1637, 0.5462], ["La", 0.2938, 0.1594, 0.9172], ["O", 0.6908, 0.8132, 0.6684], ["La", 0.8912, 0.7961, 0.8031], ["Ta", 0.5424, 0.8533, 0.7915], ["O", 0.9378, 0.4879, 0.5877], ["O", 0.86, 0.1507, 0.6424], ["O", 0.1113, 0.614, 0.9909], ["La", 0.0202, 0.8798, 0.9064], ["O", 0.0419, 0.4935, 0.7055], ["O", 0.5612, 0.492, 0.7079], ["O", 0.2518, 0.8723, 0.8927], ["O", 0.6858, 0.6801, 0.585], ["La", 0.2813, 0.3041, 0.5728], ["Ta", 0.768, 0.2398, 0.6802], ["Ta", 0.9664, 0.2098, 0.8945], ["O", 0.0418, 0.0712, 0.4597], ["La", 0.002, 0.5116, 0.9224], ["O", 0.7979, 0.5283, 0.952], ["Ta", 0.4143, 0.8681, 0.9235], ["Ta", 0.971, 0.488, 0.6469], ["O", 0.0888, 0.0907, 0.9058], ["O", 0.135, 0.4841, 0.5373], ["O", 0.9918, 0.9507, 0.7688], ["O", 0.611, 0.6339, 0.9821], ["O", 0.9267, 0.2253, 0.713], ["O", 0.5258, 0.0316, 0.4666]]}, "structure_after_r2scan": {"lattice_angstrom": [[10.88, 0.0, 0.0], [0.0, 10.88, 0.0], [0.0, 0.0, 32.158]], "sites_fractional": [["Si", 0.9842, 0.9883, 0.4215], ["Si", 0.2609, 0.295, 0.4227], ["Si", 0.9746, 0.48, 0.422], ["Si", 0.2855, 0.7502, 0.4227], ["Si", 0.4697, 0.9767, 0.4249], ["Si", 0.7873, 0.2502, 0.4247], ["Si", 0.4908, 0.4864, 0.4172], ["Si", 0.7634, 0.7942, 0.4271], ["Si", 0.1208, 0.3852, 0.3775], ["Si", 0.3638, 0.127, 0.3862], ["Si", 0.1278, 0.8641, 0.386], ["Si", 0.3876, 0.6267, 0.375], ["Si", 0.6287, 0.3561, 0.3843], ["Si", 0.8826, 0.1224, 0.3764], ["Si", 0.6208, 0.8844, 0.381], ["Si", 0.8643, 0.6329, 0.3866], ["Si", 0.0033, 0.2519, 0.3363], ["Si", 0.2445, 0.9988, 0.3411], ["Si", 0.9979, 0.747, 0.341], ["Si", 0.2519, 0.5047, 0.3364], ["Si", 0.4967, 0.2434, 0.3403], ["Si", 0.7486, 0.0016, 0.3373], ["Si", 0.5083, 0.7564, 0.3362], ["Si", 0.746, 0.4981, 0.3416], ["Si", 0.125, 0.125, 0.296], ["Si", 0.375, 0.375, 0.296], ["Si", 0.125, 0.625, 0.296], ["Si", 0.375, 0.875, 0.296], ["Si", 0.625, 0.125, 0.296], ["Si", 0.875, 0.375, 0.296], ["Si", 0.625, 0.625, 0.296], ["Si", 0.875, 0.875, 0.296], ["Si", 0.0, 0.0, 0.2537], ["Si", 0.25, 0.25, 0.2537], ["Si", 0.0, 0.5, 0.2537], ["Si", 0.25, 0.75, 0.2537], ["Si", 0.5, 0.0, 0.2537], ["Si", 0.75, 0.25, 0.2537], ["Si", 0.5, 0.5, 0.2537], ["Si", 0.75, 0.75, 0.2537], ["Si", 0.125, 0.375, 0.2114], ["Si", 0.375, 0.125, 0.2114], ["Si", 0.125, 0.875, 0.2114], ["Si", 0.375, 0.625, 0.2114], ["Si", 0.625, 0.375, 0.2114], ["Si", 0.875, 0.125, 0.2114], ["Si", 0.625, 0.875, 0.2114], ["Si", 0.875, 0.625, 0.2114], ["Si", 0.0, 0.25, 0.1692], ["Si", 0.25, 0.0, 0.1692], ["Si", 0.0, 0.75, 0.1692], ["Si", 0.25, 0.5, 0.1692], ["Si", 0.5, 0.25, 0.1692], ["Si", 0.75, 0.0, 0.1692], ["Si", 0.5, 0.75, 0.1692], ["Si", 0.75, 0.5, 0.1692], ["Si", 0.125, 0.125, 0.1269], ["Si", 0.375, 0.375, 0.1269], ["Si", 0.125, 0.625, 0.1269], ["Si", 0.375, 0.875, 0.1269], ["Si", 0.625, 0.125, 0.1269], ["Si", 0.875, 0.375, 0.1269], ["Si", 0.625, 0.625, 0.1269], ["Si", 0.875, 0.875, 0.1269], ["Si", 0.9982, 0.9985, 0.0834], ["Si", 0.2532, 0.2501, 0.0851], ["Si", 0.9979, 0.4973, 0.0849], ["Si", 0.2524, 0.7467, 0.0847], ["Si", 0.5058, 0.9969, 0.0838], ["Si", 0.7524, 0.2527, 0.082], ["Si", 0.5039, 0.4906, 0.0842], ["Si", 0.7476, 0.7568, 0.0848], ["Si", 0.1254, 0.3722, 0.0429], ["Si", 0.3855, 0.1299, 0.0438], ["Si", 0.1254, 0.87, 0.042], ["Si", 0.373, 0.6108, 0.0444], ["Si", 0.6293, 0.3771, 0.0363], ["Si", 0.8772, 0.1259, 0.039], ["Si", 0.635, 0.8824, 0.0378], ["Si", 0.8682, 0.6253, 0.0452], ["Si", 0.0307, 0.2263, 0.9995], ["Si", 0.2415, 0.0177, 0.0067], ["Si", 0.0124, 0.7223, 0.0036], ["Si", 0.2255, 0.5121, 0.9994], ["Si", 0.5189, 0.2325, 0.9949], ["Si", 0.7393, 0.034, 0.991], ["Si", 0.5128, 0.7281, 0.008], ["Si", 0.7288, 0.5389, 0.9966], ["O", 0.4077, 0.7043, 0.8962], ["Ta", 0.4522, 0.4038, 0.6759], ["Ta", 0.2087, 0.2522, 0.7516], ["O", 0.3557, 0.789, 0.8118], ["Ta", 0.2349, 0.4899, 0.4854], ["O", 0.3863, 0.4159, 0.6236], ["O", 0.8502, 0.6291, 0.655], ["O", 0.8054, 0.3034, 0.9015], ["O", 0.6963, 0.1556, 0.7236], ["O", 0.5385, 0.0552, 0.8044], ["O", 0.1977, 0.3152, 0.4696], ["Ta", 0.4345, 0.9989, 0.5927], ["O", 0.8259, 0.405, 0.6726], ["O", 0.1168, 0.6569, 0.8922], ["Ta", 0.4703, 0.2135, 0.8209], ["La", 0.2009, 0.88, 0.7629], ["La", 0.8661, 0.1293, 0.7751], ["O", 0.17, 0.7909, 0.6902], ["O", 0.3221, 0.5403, 0.6963], ["Ta", 0.248, 0.7241, 0.8563], ["O", 0.3676, 0.2909, 0.7105], ["O", 0.0539, 0.244, 0.7773], ["O", 0.449, 0.2836, 0.9538], ["O", 0.1439, 0.1265, 0.9895], ["O", 0.8697, 0.6272, 0.7677], ["La", 0.1199, 0.8381, 0.6188], ["O", 0.4093, 0.7811, 0.9765], ["O", 0.9932, 0.2777, 0.953], ["O", 0.875, 0.1026, 0.855], ["O", 0.3047, 0.8888, 0.5889], ["O", 0.5698, 0.9463, 0.5616], ["O", 0.109, 0.7973, 0.8265], ["O", 0.3778, 0.8604, 0.439], ["La", 0.9965, 0.4676, 0.7896], ["O", 0.5847, 0.2843, 0.6636], ["O", 0.8208, 0.5766, 0.5117], ["O", 0.5509, 0.5467, 0.4575], ["O", 0.6042, 0.4987, 0.8702], ["O", 0.0353, 0.5143, 0.4679], ["O", 0.8059, 0.0133, 0.9463], ["La", 0.3914, 0.5464, 0.7751], ["O", 0.1818, 0.6563, 0.7577], ["O", 0.7873, 0.1731, 0.4681], ["La", 0.7047, 0.6671, 0.7198], ["La", 0.4916, 0.0932, 0.7143], ["O", 0.4702, 0.0207, 0.6484], ["O", 0.155, 0.1776, 0.7005], ["O", 0.616, 0.2422, 0.8538], ["Ta", 0.9512, 0.4833, 0.5274], ["O", 0.2481, 0.4606, 0.9522], ["O", 0.256, 0.6527, 0.4617], ["O", 0.0614, 0.3324, 0.6342], ["Ta", 0.0213, 0.1789, 0.66], ["O", 0.871, 0.8989, 0.4391], ["O", 0.4235, 0.9177, 0.7464], ["O", 0.2986, 0.5554, 0.8425], ["La", 0.6166, 0.6321, 0.516], ["O", 0.4922, 0.3428, 0.7863], ["O", 0.3834, 0.1513, 0.5738], ["O", 0.8869, 0.0503, 0.5364], ["O", 0.3605, 0.4124, 0.433], ["La", 0.6957, 0.996, 0.505], ["O", 0.8524, 0.5278, 0.8628], ["La", 0.6662, 0.0233, 0.8852], ["Ta", 0.9772, 0.1603, 0.509], ["O", 0.6073, 0.8404, 0.8442], ["O", 0.8424, 0.821, 0.8754], ["O", 0.8116, 0.3484, 0.8049], ["O", 0.1038, 0.6067, 0.6398], ["O", 0.361, 0.4642, 0.5209], ["O", 0.5877, 0.8598, 0.9278], ["O", 0.6951, 0.7859, 0.4726], ["Ta", 0.7769, 0.7519, 0.621], ["O", 0.913, 0.8295, 0.5993], ["O", 0.5499, 0.6885, 0.7714], ["O", 0.0742, 0.0366, 0.637], ["O", 0.3051, 0.9806, 0.9621], ["O", 0.4442, 0.0271, 0.8968], ["O", 0.9055, 0.3239, 0.5202], ["Ta", 0.171, 0.6175, 0.7006], ["O", 0.2127, 0.4164, 0.7659], ["O", 0.0416, 0.3335, 0.8687], ["O", 0.3144, 0.1503, 0.7824], ["O", 0.8797, 0.3681, 0.4326], ["La", 0.6924, 0.6896, 0.9001], ["O", 0.9522, 0.7544, 0.959], ["Ta", 0.7391, 0.3906, 0.8565], ["O", 0.6213, 0.1271, 0.9803], ["La", 0.403, 0.4722, 0.9006], ["O", 0.362, 0.276, 0.8627], ["O", 0.6964, 0.8751, 0.764], ["O", 0.1079, 0.1872, 0.543], ["La", 0.2889, 0.1597, 0.9192], ["O", 0.6969, 0.8187, 0.6657], ["La", 0.8833, 0.8067, 0.8039], ["Ta", 0.5389, 0.8573, 0.7901], ["O", 0.9332, 0.4986, 0.5868], ["O", 0.8438, 0.1687, 0.6353], ["O", 0.1119, 0.6118, 0.9906], ["La", 0.0222, 0.8771, 0.9066], ["O", 0.0346, 0.5027, 0.7055], ["O", 0.5589, 0.5139, 0.7027], ["O", 0.2498, 0.8703, 0.8926], ["O", 0.6705, 0.6817, 0.5833], ["La", 0.2639, 0.3198, 0.5732], ["Ta", 0.7558, 0.2476, 0.6767], ["Ta", 0.9602, 0.2066, 0.8935], ["O", 0.0368, 0.0704, 0.4606], ["La", 0.9999, 0.5091, 0.9226], ["O", 0.7959, 0.5273, 0.9518], ["Ta", 0.4112, 0.8666, 0.9241], ["Ta", 0.9685, 0.4928, 0.6457], ["O", 0.0849, 0.0896, 0.9046], ["O", 0.1338, 0.4943, 0.5355], ["O", 0.9898, 0.9578, 0.7694], ["O", 0.6116, 0.634, 0.9827], ["O", 0.9177, 0.2044, 0.7078], ["O", 0.5321, 0.0362, 0.465]]}, "definitions": "The barrier for holes is the channel's valence edge less the insulator's, and that for electrons is the insulator's conduction edge less the channel's. By our own rule, the glass's valence edge passes over one filled level for every 20 anions, which in oxides usually puts it 0.2 to 0.7 eV under the highest, and with nitrogen can put it further. Its conduction edge passes over up to as many empty levels that are spread over fewer than ten atoms.", "run_times": ["r²SCAN and HSE06 on the channel's crystal in our DFT code (8 atoms): 26 s on 16 vCPUs (Intel Xeon).", "melt, quench and vibrations of the glass with PET-MAD, 6 runs (96 atoms): 707 to 2,110 s each on 4 vCPUs (AMD EPYC, Intel Xeon).", "r²SCAN relaxation of the glass in our DFT code, 6 runs (96 atoms): 249 to 568 s each on 16 vCPUs (AMD EPYC).", "levels of the glass in our DFT code, once with HSE06 and twice with dielectric-dependent PBE0, 6 runs (96 atoms): 239 to 573 s each on 16 vCPUs (AMD EPYC, Intel Xeon).", "melt and quench of the insulator on the channel with PET-MAD, 10 runs (206 atoms): 487 to 2,419 s each on 16 vCPUs (AMD EPYC, Intel Xeon).", "r²SCAN relaxation of the stack in our DFT code, 10 runs (206 atoms): 146 to 783 s each on 16 vCPUs (AMD EPYC, Intel Xeon)."]}